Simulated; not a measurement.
{"formula": "KPb2PuBr8", "space_group": "P2/m", "property": "Bader charges", "method": {"name": "r²SCAN+U (U = 1 eV on Pu), with Bader's analysis of the density", "program": "our DFT code", "known_error": "In our tests on over 100 crystals, our DFT code's and VASP's mean charges of an element differed by 0.01 e in the median, and by about 0.3 e at most, in perchlorates, where our DFT code's match a calculation with all the electrons."}, "notes": ["Sites are numbered by element in the order of the structure's list, and are given only where an element's atoms differ by 0.05 e or more.", "A Bader charge is not an oxidation state: in a salt it's usually smaller, and in an alloy it also counts how the atoms share the space.", "Our own script averages the atoms' charges, and gives any maximum of the density on a bond between two like atoms of a non-metal or metalloid to those atoms.", "The values leave out spin–orbit coupling.", "The remaining notes are on the crystal's structure and ground state.", "Without spin–orbit coupling, the gap in r²SCAN+U of a compound of Pb, Bi or Po can be far wider than the real one, as it is in PbTe and Bi₂Te₃.", "With spin–orbit coupling a gap in r²SCAN+U is usually too narrow, so it needn't be nearer the real one than the gap without.", "r²SCAN+U can choose the wrong magnetic order, or give one to a crystal that really has none."], "caution": "The crystal's structure or ground state is in some doubt; see the notes after the results.", "values": {"mean_charges_e": {"K": 0.85, "Pb": 1.24, "Pu": 1.96, "Br": -0.66}, "charges_of_unlike_sites_e": {"Br1": -0.63, "Br2": -0.66, "Br3": -0.68}, "mean_basin_volumes_Å3": {"K": 21.8, "Pb": 26.4, "Pu": 21.8, "Br": 42.9}}, "structure": {"cell": {"a": 6.893, "b": 9.181, "c": 7.177, "beta": 90.65}, "sites": [["K", "1a", 0, 0, 0], ["Pb", "2l", 0.5, 0.2461, 0.5], ["Pu", "1b", 0, 0.5, 0], ["Br", "2m", 0.2641, 0, 0.6335], ["Br", "2n", 0.2395, 0.5, 0.6682], ["Br", "4o", 0.2481, 0.2748, 0.1506]], "relaxed_in": "r²SCAN+U (U = 1 eV on Pu)", "starting_structure": "a calculated one from the Alexandria database"}, "ground_state": {"method": "r²SCAN+U", "program": "our DFT code", "energy_above_hull_meV_per_atom": 37, "magnetic_order": "ferromagnetic", "kind_of_order_is_decided_in_this_method": false}, "notes_on_the_results": {"notes": ["The basins leave out 3% of the cell, where the density is under 0.001 electrons per bohr³.", "The remaining notes are on the crystal's structure and ground state.", "The ground state's moments on plutonium are the spins alone, without the orbital moments that spin–orbit coupling brings. The real moments on plutonium, and their order, may be quite different, or they may vanish.", "The magnetic order is undecided, since the lowest states are too close to rank with confidence.", "An order of the f orbitals strains the crystal by up to 0.4% and shifts atoms by up to 0.02 Å, which is averaged out in the structure that is given."]}, "run_times": {"this_property": ["Our DFT code, r²SCAN+U single point with Bader charges (12 atoms, 96 k-points, spin-polarised): 2.1 min on 16 vCPUs (Intel Xeon)."]}}